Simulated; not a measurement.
{"formula": "BaC2", "space_group": "I4/mmm", "property": "relaxed structure and ground state", "method": {"name": "PBEsol", "program": "VASP 6.6.1", "in_general": "The crystal is relaxed with density functional theory in VASP, a plane-wave PAW code, using PBEsol, a GGA functional, with spin. DFT starts from a learned potential's guess (PET-MAD or PET-OMat) where that lies near the starting structure, and from the starting structure too where the guess goes far. A few collinear magnetic orders are tried wherever a moment survives, and the relaxation keeps the starting symmetry unless such an order lowers it. All this is at 0 K, for perfectly ordered crystals, without zero-point energy, spin–orbit coupling, a Hubbard U or long-range dispersion forces. VASP gives the energies, forces and stresses, and our own optimiser moves the atoms and the cell, with the stress corrected for the finite cutoff."}, "structure": {"cell": {"a": 4.315, "c": 7.172}, "sites": [["Ba", "2a", 0, 0, 0], ["C", "4e", 0, 0, 0.412]], "relaxed_in": "PBEsol", "starting_structure": "a calculated one from the Materials Project", "before_relaxation": {"space_group": "I4/mmm", "cell": {"a": 4.407, "c": 7.269}, "sites": [["Ba", "2a", 0, 0, 0], ["C", "4e", 0, 0, 0.413]]}}, "values": {"volume_Å3_per_atom": 22.26, "density_g_per_cm3": 4.01, "formation_energy_eV_per_atom": 0.162, "band_gap_eV": 1.36, "least_direct_gap_eV": 2.13, "magnetic_order": "none"}, "notes_on_the_results": {"notes": ["Relaxed BaC₂: space group I4/mmm, 3 atoms in the primitive cell, 22.26 Å³ per atom, 4.01 g/cm³", "Neighbours: Ba has 10 C (2 at 2.95 and 8 at 3.12 Å). C has 1 C at 1.26 Å and 5 Ba (1 at 2.95 and 4 at 3.12 Å).", "Formation energy: 0.162 eV per atom, from bcc Ba (space group Im-3m) and graphite (space group P6_3/mmc).", "Magnetism: no moments survive from a start with parallel spins.", "Band gap (PBEsol): 1.36 eV, indirect, from a point near k = (0.36, 0, 0.57) to the zone-boundary point k = (0.5, 0.5, 0). The least direct gap is 2.13 eV, at a point near k = (0.5, 0.5, 0.17). Here k is in the reciprocal axes of the conventional cell."]}, "run_times": {"this_calculation": ["VASP, PBEsol single point, 2 runs (3 atoms): 11 s (7×7×7 k-mesh) and 13 s (75 k-points, spin-polarised, light settings) on 16 vCPUs (AMD EPYC).", "The learned potential PET-OMat, finite-difference Hessian to precondition DFT's relaxation (3 atoms): 9 s on 4 vCPUs (Intel Xeon).", "VASP, PBEsol relaxation (3 atoms, 75 k-points, 4 steps): 22 s on 16 vCPUs (AMD EPYC).", "VASP, PBEsol single point with band energies (3 atoms, 128 k-points, bands at 136 k-points): 21 s on 16 vCPUs (AMD EPYC).", "Together these used 18 vCPU-minutes."]}}